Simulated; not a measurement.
{"material": "amorphous Al₃₉Ta₃₆Ti₂₅ oxide", "nominal_atomic_percent": {"Al": 13.07, "O": 66.5, "Ta": 12.06, "Ti": 8.38}, "how_its_cells_were_made": "The learned potential PET-MAD-S 1.6 cooled 6 melts of about 100 atoms (starting temperature 3400 to 4400 K) at 75 to 97 K/ps, with its pressure corrected to DFT's, to 45% of their starting temperature, and then to 300 K in a few ps. VASP, in r²SCAN+rVV10 without spin, then relaxed each glass's atoms and volume at 0 K. Springs kept the hot anions from pairing. So fast a quench leaves more disorder than a real glass has, and the composition may really crystallise or unmix.", "cells": 6, "density": {"method": "The volume that VASP's r²SCAN+rVV10 gave after the learned potential's quench.", "known_error": "It was 4% from the measured density (root mean square) in 45 oxide glasses and dense films.", "g_per_cm3": 5.43}, "thermal_conductivity": {"method": "Calculated by the harmonic theory of Allen and Feldman, in r²SCAN+rVV10 without spin, by our plane-wave PAW DFT code. That relaxed each cell's atoms again at its volume, to 0.003 eV/Å, and found its force constants by perturbation theory, at 500 eV and Γ. They were interpolated to 4×4×4 wavevectors, with the long-ranged forces of the Born charges. A mode's diffusivity sums its couplings to the others by the heat flux, and we gave that sum's delta function a Gaussian's standard deviation of 1.2 to 1.3 meV, which is four spacings of the lower half of the modes. The modes have Bose–Einstein statistics, and the structure is frozen at every temperature. Anharmonicity, the long free paths of sound waves, any electrons' heat and a film's interfaces are left out.", "known_error": "It usually reads low, and it failed its check on films. For about 55 bulk oxide glasses at room temperature, it gave a median 0.8 of the measured value, and 0.65 to 1.1 for eight in ten. About a quarter of those were measured as diffusivities, which we multiplied by our own heat capacities. For 19 oxide and nitride films the median was 0.8 too, but that range was 0.5 to 1.6, and it predicted the changes between one laboratory's films no better than assuming none. In–Zn and In–Ga–Zn oxides read 0.45 to 0.75, and no oxide of Hf or Zr could be checked. Other temperatures are nearly unchecked, and the cold values can be much lower still, as Si₃N₄'s was at 100 K.", "numerical_tests": "In tests on three to fourteen oxide cells each, other k-points, a higher cutoff or HSE06 moved the value at 300 K by under 2%. Twice the atoms moved Al₂O₃'s by 2%, and SiO₂'s by −1 ± 8%. VASP's force constants, with our own sum, agreed within 3% in two cells.", "cautions": ["Some of these results are doubtful; see the notes after them."], "at_300_k_w_per_m_k": 0.89, "its_standard_error_over_the_cells": 0.03, "by_cell_at_300_k_w_per_m_k": {"1": 0.963, "2": 0.927, "3": 0.799, "4": 0.799, "5": 0.918, "6": 0.935}, "thermal_diffusivity_at_300_k_mm2_per_s": 0.375, "by_temperature_w_per_m_k": {"100 K": 0.401, "150 K": 0.581, "200 K": 0.716, "250 K": 0.816, "300 K": 0.89, "400 K": 0.988, "500 K": 1.05, "600 K": 1.08}, "notes_on_the_results": {"cautions": ["In cells 2 and 5, some interpolated modes away from Γ are imaginary, and are left out.", "In cell 5, halving or doubling the Gaussian changes the value at 100 K by 18%."]}}, "minimum_thermal_conductivity": {"method": "Cahill and Pohl's formula, for comparison, with the speeds of sound from Voigt's averages of VASP's r²SCAN+rVV10 elastic constants. For those a learned potential proposed how the ions follow a strain.", "known_error": "For about 75 oxides and nitrides, the value at 300 K was a median 1.0 times the measured one, and 0.7 to 1.6 for eight in ten. Such cells' Young's moduli average about a fifth under the measured ones, so the speeds are probably a tenth low.", "longitudinal_and_transverse_speeds_km_per_s": [5.16, 2.84], "at_300_k_w_per_m_k": 1.0, "at_high_temperature_w_per_m_k": 1.1}, "thermodynamics": {"method": "Our harmonic sums over the same r²SCAN+rVV10 modes of our DFT code, at constant volume.", "known_error": "They weren't checked against measurements. They leave out anharmonicity, expansion, the glass transition and the configurational entropy.", "heat_capacity_j_per_g_k": {"100 K": 0.162, "150 K": 0.255, "200 K": 0.331, "250 K": 0.391, "300 K": 0.437, "400 K": 0.499, "500 K": 0.536, "600 K": 0.56}, "vibrational_entropy_at_300_k_j_per_k_and_mole_of_atoms": 17.2, "zero_point_energy_mev_per_atom": 79.3}, "vibrations": {"method": "Our sums over the same harmonic r²SCAN+rVV10 modes and Allen–Feldman diffusivities of our DFT code, with the cells pooled. A participation ratio is 1 where all atoms share a mode's energy equally.", "known_error": "They weren't checked against measurements. In four cells of various glasses, VASP's wavenumbers agreed within about 5 cm⁻¹ (root mean square). So small a cell describes the lowest band poorly, and overstates a localised mode's participation ratio.", "columns": ["per cent of the modes", "their mean diffusivity in mm²/s", "per cent of the conductivity at 300 K", "their mean participation ratio at Γ", "per cent of the infrared intensity at Γ, by the Born charges of every cell"], "by_wavenumber_per_cm": {"0 to 100": [7.1, 0.609, 16.2, 0.2, 0.6], "100 to 200": [14.5, 0.419, 22.1, 0.36, 3.2], "200 to 300": [15.9, 0.411, 22.2, 0.44, 9.2], "300 to 400": [14.1, 0.357, 15.3, 0.43, 11.2], "400 to 500": [12.3, 0.28, 9.1, 0.37, 13.8], "500 to 600": [10.7, 0.249, 5.9, 0.3, 19.6], "600 to 700": [8.6, 0.261, 4.0, 0.28, 18.9], "700 to 800": [6.9, 0.281, 2.8, 0.24, 11.3], "800 to 900": [5.3, 0.285, 1.7, 0.2, 6.5], "900 to 1000": [3.9, 0.227, 0.8, 0.12, 4.8], "1000 to 1100": [0.8, 0.094, 0.1, 0.05, 0.9]}}, "dielectric_response": {"method": "Perturbation theory in r²SCAN+rVV10 by our DFT code, on a shifted 2×2×2 mesh, with the ions' part from the harmonic modes at Γ. One soft mode can dominate that part in a cell, so these are medians over every cell.", "known_error": "These weren't themselves checked against measurements. In 356 oxide cells both constants were a median 2% above those of a method in VASP, whose static constant erred by about 25% against measured oxides. That one was 1.6 to 1.8 times too high for five of nine films with much La or Zr, and only 0.4 to 0.6 of the four highest measured constants, those of Nb₂O₅, SrTa₂O₆, LaLuO₃ and a bismuth borate.", "electronic_dielectric_constant": 4.01, "static_dielectric_constant": 15.7, "mean_born_charges_e": {"Al": 3.18, "O": -2.25, "Ta": 5.75, "Ti": 4.66}}, "run_times": ["r²SCAN+rVV10 relaxation, perturbation theory with a field and Allen–Feldman sums in our DFT code, 6 runs (96 to 104 atoms): 437 to 673 s each on 16 vCPUs (AMD EPYC)."]}